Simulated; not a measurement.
{"formula": "MgFeCrO4", "space_group": "Imma", "property": "surface energy and band edges", "of": {"face": "(1 0 1)", "terminations": ["Fe, with Mg at 0.62 Å beneath it as cut", "Mg, with 4 O at 0.69 Å beneath it as cut"]}, "method": {"name": "r²SCAN+U (U = 2.5 eV on Fe and 1 eV on Cr) on a slab", "program": "dft"}, "notes": ["The cut breaks 9.8 Fe–O (2.03 to 2.04 Å) and 6.5 Mg–O (1.98 Å) bonds per nm², for the two new faces together.", "The slab's two sides differ, so its energy and stress are their means, and any pair of numbers is in the order of the terminations.", "With a U, the d or f electrons at a face may have several states, and no other was sought.", "The slab is bare and stoichiometric. A learned potential (PET-OMat) chose its cut.", "The remaining notes are on the crystal's structure and ground state.", "In our tests on oxides, the gap in r²SCAN with a U missed measured ones by 0.5 eV on average, and was about as often too wide as too narrow.", "r²SCAN+U can choose the wrong magnetic order, or give one to a crystal that really has none."], "caution": "Some of these results are doubtful; see the notes after them.", "values": {"mean_surface_energy_J_per_m2": null, "ionisation_energy_eV": null, "electron_affinity_eV": null}, "structure": {"cell": {"a": 5.944, "b": 5.956, "c": 8.386}, "sites": [["Mg", "4e", 0, 0.25, 0.6267], ["Fe", "4c", 0.25, 0.25, 0.25], ["Cr", "4a", 0, 0, 0], ["O", "8h", 0, 0.0192, 0.2378], ["O", "8i", 0.2257, 0.25, 0.0076]], "relaxed_in": "r²SCAN+U (U = 2.5 eV on Fe and 1 eV on Cr)", "starting_structure": "a calculated one from the Materials Project", "slab": {"atoms": 70, "thickness_A": 24.2, "surface_cell": {"a": 5.94, "b": 5.94, "gamma": 119.8}}}, "ground_state": {"method": "r²SCAN+U", "program": "dft", "energy_above_hull_meV_per_atom": 21, "magnetic_order": "ferrimagnetic"}, "notes_on_the_results": {"notes": ["As cut, the slab has an electric field inside, from a polar cut or from charge that passes between its sides, and it wasn't relaxed. Another termination of this face needn't have one. Such a field tilts a slab's levels, and makes its energy depend on its thickness. So its figures are unreliable, and none is given as a value."], "on_the_method": {"known_error": "None applies, since it gives no value."}}, "run_times": {"this_property": ["The learned potential PET-OMat, first guess at the structure, which DFT may not use (14 atoms): 8 s on 4 vCPUs (AMD EPYC).", "The learned potential PET-OMat, screening and relaxations of candidate slabs, 3 runs (at most 96 atoms): from 3.1 min (1 face) to 9.8 min (12 faces) on 16 vCPUs (AMD EPYC), summing to 16 min.", "r²SCAN+U single point, 17 runs (spin-polarised): from 88 s (84 atoms, 4 k-points, cell with vacuum) to 38 min (140 atoms, 50 k-points, cell with vacuum) on 16 vCPUs (Intel Xeon), summing to 2.2 h.", "r²SCAN+U single point, 3 runs (14 atoms, spin-polarised): from 20 s (80 k-points) to 12 min (1,600 k-points) on 4 vCPUs (Intel Xeon), summing to 13 min.", "r²SCAN+U single point (140 atoms, 50 k-points, spin-polarised, cell with vacuum): 80 min on 32 vCPUs (Intel Xeon).", "r²SCAN+U single point, 3 runs (28 atoms, spin-polarised): from 16 s (54 k-points) to 95 s (105 k-points) on 4 vCPUs, summing to 2.5 min.", "r²SCAN+U single point, 5 runs (spin-polarised): from 17 s (28 atoms, 48 k-points) to 2.3 min (84 atoms, 8 k-points, cell with vacuum) on 16 vCPUs (AMD EPYC), summing to 7.2 min.", "r²SCAN+U single point (14 atoms, 1,400 k-points, spin-polarised): 5 s on one H100 GPU.", "r²SCAN+U relaxation in a fixed cell, 3 runs (84 atoms, spin-polarised, cell with vacuum): from 75 s (4 k-points, 5 steps) to 1.9 min (6 k-points, 5 steps) on 16 vCPUs (AMD EPYC), summing to 4.5 min.", "r²SCAN+U relaxation in a fixed cell (84 atoms, 6 k-points, spin-polarised, cell with vacuum, 5 steps): 7 s on one H100 GPU.", "r²SCAN+U relaxation in a fixed cell, 4 runs (140 atoms, spin-polarised, cell with vacuum): from 3.3 min (4 k-points, 4 steps) to 12 min (12 k-points, 6 steps) on 16 vCPUs (Intel Xeon), summing to 26 min.", "r²SCAN+U single point with band energies, 4 runs (140 atoms, spin-polarised, cell with vacuum): from 8.8 min (9 k-points, bands at 16 k-points) to 18 min (8 k-points, bands at 22 k-points) on 16 vCPUs (Intel Xeon), summing to 52 min.", "r²SCAN+U single point with band energies (14 atoms, 48 k-points, bands at 1 k-point, spin-polarised): 13 s on 4 vCPUs (Intel Xeon).", "HSE06 single point with band energies (14 atoms, 48 k-points, bands at 1 k-point, spin-polarised): 46 s on 16 vCPUs (Intel Xeon).", "HSE06 single point, 4 runs (84 atoms, spin-polarised, cell with vacuum): from 6.7 min (4 k-points) to 18 min (6 k-points) on 16 vCPUs (Intel Xeon), summing to 54 min.", "Together these used 122 vCPU-hours and 12 s of an H100.", "These runs were for 6 cuts of its faces together."]}}